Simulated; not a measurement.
{"formula": "K2Na2ThSe4", "space_group": "C2/m", "property": "effective masses", "method": {"name": "r²SCAN+rVV10 without spin–orbit coupling or phonons, as the bare bands' conductivity masses, averaged over each edge's carriers at 300 K", "program": "The DFT code and BoltzTraP2 26.3.1", "known_error": "We have no test on the bands of thorium, whose masses depend strongly on the functional."}, "notes": ["A carrier's mass is the harmonic mean over directions.", "The distance to the next band is the least at one k-point, among the states within 0.1 eV of the edge.", "Values are capped at 50 mₑ. A heavier mass is only rough, and the interpolation's noise can make it far too light.", "In reality an actinide's 5f bands are much changed by spin–orbit coupling and by correlation, which are left out, so the figures for any edge that is made of them are only a rough guide.", "Coordinates of k are in the reciprocal axes of the conventional cell.", "The remaining notes are on the crystal's structure and ground state.", "The gap in r²SCAN+rVV10 is typically 20 to 30% too narrow, by our tests."], "caution": "Some of these results are doubtful; see the notes after them.", "values": {"electron_mass_mₑ": 1.1, "electron_masses_by_direction_mₑ": {"along b": 0.52, "along a": 1.4, "normal to the ab plane": "over 50"}, "electron_density_of_states_mass_mₑ": 2.4, "effective_density_of_conduction_states_at_300_K_per_cm3": 9.1e+19, "conduction_bottom_at": "zone-boundary point k = (1, 0, 0)", "distance_to_the_next_conduction_band_eV": 0.29, "hole_mass_mₑ": 2.1, "hole_masses_by_direction_mₑ": {"along b": 1.0, "at 6° from the normal to the ab plane": 2.7, "at 6° from a": 19}, "hole_density_of_states_mass_mₑ": 3.6, "effective_density_of_valence_states_at_300_K_per_cm3": 1.7e+20, "valence_top_at": "Γ", "distance_to_the_next_valence_band_eV": 0.0}, "structure": {"cell": {"a": 15.258, "b": 4.451, "c": 11.037, "beta": 127.64}, "sites": [["K", "4i", 0.175, 0, 0.7909], ["Na", "4i", 0.3494, 0, 0.6205], ["Th", "2a", 0, 0, 0], ["Se", "4i", 0.2173, 0, 0.2929], ["Se", "4i", 0.4302, 0, 0.103]], "relaxed_in": "r²SCAN+rVV10", "starting_structure": "a calculated one from the Alexandria database"}, "ground_state": {"method": "r²SCAN+rVV10", "program": "dft", "energy_above_hull_meV_per_atom": 56, "magnetic_order": "none"}, "notes_on_the_results": {"notes": ["Electrons, whose edge lies at the zone-boundary point k = (1, 0, 0): 0.52 mₑ along b, 1.41 along a and over 240 normal to the ab plane, with a harmonic mean of 1.14. Their density-of-states mass, with all bands and valleys, is 2.36 mₑ. At the edge's own wavevector, the next band lies 0.46 eV higher. Among the states within 0.1 eV of the edge, that vertical distance falls to about 0.29 eV.", "HSE06 puts the conduction bottom at zone-boundary point k = (1, 0, −0.5), so the electrons' masses may differ from these."]}, "run_times": {"this_property": ["r²SCAN+rVV10 single point with band energies, 5 runs (9 atoms, 30 k-points): from 9 s (bands at 260 k-points) to 25 s (bands at 320 k-points) on 16 vCPUs (Intel Xeon), summing to 78 s.", "r²SCAN+rVV10 single point with band energies (9 atoms, 30 k-points, bands at 19 k-points): 16 s on 4 vCPUs (Intel Xeon).", "BoltzTraP2, band interpolation and Boltzmann transport (9 atoms, 7 bands, 529 irreducible k-points): 25 s on 4 vCPUs (Intel Xeon).", "Together these used 24 vCPU-minutes."]}}